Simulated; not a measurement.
{"material": "amorphous Mg₀.₆Ga₀.₄O₁.₂ on monolayer WSe₂", "family": "amorphous insulators on monolayer channels", "design": {"channel": "WSe2", "host": "Mg", "guest": "Ga", "share": 0.4, "nitrogen": 0}, "what": "one periodic stack of amorphous Mg₀.₆Ga₀.₄O₁.₂ and monolayer WSe₂, with two interfaces", "formula": "Ga28Mg42W12H8O88Se24", "method": "A stack is periodic, with one perfect trigonal prismatic sheet of 12 formula units between the two faces of a film of the insulator. The film was melted and quenched alone by the learned potential PET-MAD, with every mass set to 25 u, and four hydrogens on each face, which extra anions balance (two H₂O in an oxide). Restraints kept it within 21 Å, the anions apart, and each hydrogen on an anion near its face. That potential, with D3's dispersion, laid the sheet on the film and set the stack's height. Then r²SCAN+rVV10 relaxed its atoms for up to about eight steps at Γ, and r²SCAN at one other k-point lined up the sheet and the film's middle by the potentials at their atoms. The insulator's edges are medians over 6 cells of the glass alone, which PET-MAD quenched and r²SCAN relaxed. They are from PBE0 with 1/ε∞ of exact exchange, in one snapshot of PET-MAD's zero-point and 300 K vibrations. The sheet is cut from the 2H crystal, as r²SCAN+rVV10 relaxes that. Its edges are the free sheet's in HSE06, each moved as spin–orbit coupling moves r²SCAN's. The code is our DFT code, but for the crystal, the spin–orbit shifts and the glass's ε∞, which are VASP's.", "check_against_measurements": {"summary": "This method failed its check, against 20 barriers for holes by photoemission on MoS₂ and WS₂ of one or more layers. A change of insulator was 1.31 eV off (root mean square), where 0.5 was allowed and predicting no change gives 1.28. The values were 1.0 eV off, and the worst, one each of TiO₂ and ZnO, 2.5 eV. Three changes of channel on silica were 0.95 eV off, against 0.57. Six conduction edges by internal photoemission were from 0.4 eV too low to 1.4 eV too high. These figures are from before hydrogen was tethered to the anions in the melt. The channel's gap, which the barrier for electrons subtracts, is unchecked, as are the density, the permittivity and the bonds.", "properties": {}}, "caveats": ["The barriers rest on the dipoles of the film's faces, which the potential and the assumed amount of hydrogen set, and the standard errors leave that out. The potential feels no long-range field, and nothing keeps a film unpolarised. So a stack's barriers are for the film's middle, between faces whose own can differ by 2 eV. An insulator that is grown on a sheet may meet it quite differently, and its screening of the sheet's gap isn't included.", "A stack has a gap if r²SCAN gives it over 0.3 eV at its one k-point. The others are averaged in, and the mean is unsound if they are the majority.", "By our own rule, a cell is partly crystallised if its cations' strongest Bragg peak is over half a perfect crystal's. Glassy ones have 0.15 to 0.4 of it, and some lie between.", "The hybrid's gaps of these glasses can miss those of real films by about 2 eV either way. Silica's is 9.9 eV against a measured 8.9 (Afanas'ev and Stesmans, 2000).", "The quick quench leaves defects in some films, such as molecules of water, or silicon with under four anions."], "this_stack": {"electron_barrier_ev": 0.956, "hole_barrier_ev": 2.596, "r2scan_gap_at_one_k_point_ev": 2.256}, "mean_of_all_stacks": {"electron_barrier_ev": 1.12, "hole_barrier_ev": 2.432, "percent_with_a_gap": 100.0}, "partly_crystallised": false, "strongest_bragg_peak_of_the_cations": 0.237, "closest_pair_across_without_hydrogen": {"atoms": "Se–O", "angstrom": 3.09}, "hydrogens_on_no_anion": 0, "oxygens_with_two_or_more_hydrogens": 0, "quench_ps": 15.6, "structure_from_learned_potential": {"lattice_angstrom": [[11.424, 0.0, 0.0], [-5.712, 9.894, 0.0], [0.0, 0.0, 25.86]], "sites_fractional": [["W", 0.1641, 0.6631, 0.0523], ["Se", 0.8303, 0.3292, 0.9881], ["Se", 0.8303, 0.3294, 0.1166], ["W", 0.3314, 0.9967, 0.0529], ["Se", 0.9977, 0.6633, 0.9889], ["Se", 0.9962, 0.6621, 0.1164], ["W", 0.1659, 0.1627, 0.053], ["Se", 0.8315, 0.8298, 0.988], ["Se", 0.8304, 0.8295, 0.117], ["W", 0.3305, 0.4966, 0.0518], ["Se", 0.0001, 0.1625, 0.9893], ["Se", 0.9971, 0.1629, 0.1161], ["W", 0.4977, 0.8297, 0.0523], ["Se", 0.1636, 0.4963, 0.9877], ["Se", 0.1632, 0.4962, 0.1161], ["W", 0.4976, 0.3297, 0.0524], ["Se", 0.165, 0.9961, 0.9888], ["Se", 0.1645, 0.9959, 0.1174], ["W", 0.6645, 0.663, 0.0523], ["Se", 0.3307, 0.329, 0.9881], ["Se", 0.3314, 0.3314, 0.1162], ["W", 0.8301, 0.995, 0.0524], ["Se", 0.4979, 0.6632, 0.9877], ["Se", 0.4974, 0.6628, 0.1162], ["W", 0.6635, 0.1624, 0.0524], ["Se", 0.3309, 0.83, 0.9882], ["Se", 0.3313, 0.8296, 0.1165], ["W", 0.8298, 0.4959, 0.0523], ["Se", 0.497, 0.1625, 0.9881], ["Se", 0.4981, 0.1638, 0.1169], ["W", 0.9973, 0.8298, 0.0528], ["Se", 0.6639, 0.4963, 0.9877], ["Se", 0.6636, 0.4963, 0.1167], ["W", 0.9972, 0.3302, 0.0522], ["Se", 0.6639, 0.9957, 0.9882], ["Se", 0.6643, 0.9963, 0.1168], ["O", 0.9256, 0.6449, 0.4566], ["Mg", 0.7834, 0.8572, 0.7684], ["O", 0.4412, 0.11, 0.4414], ["O", 0.4187, 0.2274, 0.3369], ["Ga", 0.4346, 0.1273, 0.5914], ["Ga", 0.671, 0.8897, 0.436], ["Mg", 0.5157, 0.9372, 0.671], ["Ga", 0.9989, 0.0268, 0.4063], ["O", 0.1822, 0.2451, 0.719], ["Mg", 0.3318, 0.389, 0.5729], ["O", 0.8502, 0.7414, 0.7873], ["O", 0.1618, 0.2329, 0.5982], ["O", 0.4214, 0.0473, 0.2504], ["O", 0.1146, 0.9595, 0.657], ["O", 0.1731, 0.2838, 0.8235], ["O", 0.4525, 0.2551, 0.771], ["Mg", 0.676, 0.7207, 0.3235], ["O", 0.4848, 0.7124, 0.5647], ["O", 0.7556, 0.4668, 0.7918], ["O", 0.1912, 0.149, 0.4127], ["Mg", 0.4985, 0.6198, 0.8202], ["Mg", 0.9064, 0.8175, 0.639], ["Ga", 0.0323, 0.6004, 0.6019], ["Ga", 0.1176, 0.3371, 0.7669], ["O", 0.7649, 0.715, 0.5158], ["O", 0.9416, 0.2911, 0.7711], ["Ga", 0.3405, 0.5983, 0.2901], ["O", 0.3671, 0.6501, 0.363], ["O", 0.2355, 0.5072, 0.5495], ["O", 0.4548, 0.7348, 0.6744], ["O", 0.9263, 0.1914, 0.671], ["Ga", 0.6075, 0.2875, 0.6808], ["O", 0.0381, 0.3126, 0.4826], ["Ga", 0.8311, 0.7106, 0.4185], ["Mg", 0.5164, 0.1244, 0.773], ["O", 0.4357, 0.2173, 0.6502], ["Mg", 0.4849, 0.1156, 0.3661], ["O", 0.728, 0.3455, 0.6261], ["O", 0.53, 0.9026, 0.4109], ["O", 0.3854, 0.7727, 0.2776], ["Mg", 0.2624, 0.1999, 0.7859], ["O", 0.2237, 0.3954, 0.4044], ["O", 0.8166, 0.0589, 0.4065], ["O", 0.709, 0.945, 0.504], ["O", 0.6509, 0.8854, 0.3183], ["Mg", 0.8622, 0.1391, 0.4903], ["Ga", 0.3961, 0.4132, 0.2571], ["Ga", 0.1709, 0.2779, 0.4639], ["O", 0.1424, 0.4879, 0.3029], ["O", 0.6784, 0.9648, 0.6213], ["O", 0.6991, 0.7593, 0.4052], ["Ga", 0.4903, 0.88, 0.7726], ["O", 0.8892, 0.5154, 0.2753], ["Mg", 0.134, 0.5082, 0.3909], ["O", 0.654, 0.8091, 0.8376], ["Mg", 0.5566, 0.911, 0.5587], ["O", 0.2, 0.7039, 0.6339], ["O", 0.1578, 0.0124, 0.767], ["Mg", 0.0072, 0.1264, 0.8486], ["O", 0.2501, 0.3124, 0.3035], ["Mg", 0.7593, 0.2906, 0.5591], ["Mg", 0.5085, 0.4452, 0.4836], ["O", 0.4491, 0.5008, 0.7535], ["O", 0.8594, 0.1267, 0.8891], ["Mg", 0.8314, 0.3647, 0.3215], ["Ga", 0.3446, 0.1499, 0.273], ["O", 0.981, 0.0663, 0.3357], ["Mg", 0.8075, 0.229, 0.3985], ["O", 0.7617, 0.5923, 0.3585], ["O", 0.8562, 0.8966, 0.6964], ["O", 0.5668, 0.0211, 0.8192], ["O", 0.2026, 0.8957, 0.4461], ["O", 0.4078, 0.9558, 0.7295], ["Ga", 0.3427, 0.6552, 0.5061], ["O", 0.4099, 0.2834, 0.2251], ["Ga", 0.803, 0.0417, 0.332], ["Ga", 0.1144, 0.7258, 0.4737], ["O", 0.919, 0.4664, 0.5329], ["O", 0.8772, 0.0384, 0.7927], ["Ga", 0.3077, 0.2885, 0.3676], ["Mg", 0.3317, 0.6231, 0.6178], ["Ga", 0.4043, 0.5497, 0.4068], ["O", 0.6142, 0.4486, 0.6983], ["O", 0.5666, 0.2053, 0.5424], ["O", 0.0851, 0.7233, 0.3251], ["O", 0.8697, 0.2173, 0.3135], ["Mg", 0.8924, 0.6268, 0.7444], ["O", 0.9731, 0.6976, 0.8656], ["Mg", 0.398, 0.3616, 0.6921], ["O", 0.9393, 0.9746, 0.5887], ["Ga", 0.1359, 0.0648, 0.5999], ["O", 0.9904, 0.052, 0.4764], ["Ga", 0.9023, 0.6661, 0.3107], ["Ga", 0.6142, 0.6615, 0.5623], ["Mg", 0.0604, 0.2648, 0.2935], ["Mg", 0.2168, 0.9222, 0.7171], ["O", 0.7587, 0.2364, 0.4705], ["O", 0.6453, 0.9253, 0.7313], ["O", 0.5891, 0.5259, 0.8411], ["Ga", 0.5944, 0.2313, 0.4731], ["O", 0.6692, 0.2614, 0.3632], ["O", 0.3154, 0.2912, 0.4995], ["Mg", 0.2805, 0.8682, 0.2757], ["O", 0.3083, 0.4992, 0.2234], ["Mg", 0.817, 0.1121, 0.7364], ["Mg", 0.8801, 0.342, 0.6635], ["O", 0.0474, 0.9837, 0.8662], ["O", 0.3585, 0.9268, 0.351], ["O", 0.4453, 0.9758, 0.6078], ["O", 0.3393, 0.4639, 0.6463], ["Mg", 0.2702, 0.0892, 0.4778], ["Mg", 0.8623, 0.4465, 0.4562], ["Mg", 0.6937, 0.5187, 0.6278], ["Mg", 0.1194, 0.6191, 0.7092], ["Mg", 0.0439, 0.8513, 0.8114], ["O", 0.8932, 0.6392, 0.6118], ["Ga", 0.0112, 0.9692, 0.2833], ["O", 0.4551, 0.6035, 0.4721], ["Mg", 0.2658, 0.8533, 0.5768], ["Mg", 0.8596, 0.9084, 0.5217], ["Ga", 0.3779, 0.5974, 0.7223], ["O", 0.7002, 0.6987, 0.6257], ["Mg", 0.7233, 0.011, 0.8408], ["O", 0.1813, 0.9912, 0.2926], ["O", 0.6581, 0.4112, 0.4564], ["Ga", 0.4691, 0.8418, 0.3427], ["O", 0.9245, 0.4947, 0.7074], ["Ga", 0.5792, 0.4387, 0.7782], ["O", 0.2017, 0.6352, 0.4524], ["O", 0.1887, 0.4935, 0.7238], ["Ga", 0.8613, 0.0805, 0.6141], ["Mg", 0.8337, 0.3696, 0.765], ["O", 0.4673, 0.4304, 0.3995], ["O", 0.09, 0.7486, 0.7466], ["O", 0.98, 0.8615, 0.3891], ["O", 0.8659, 0.7948, 0.2838], ["Ga", 0.0754, 0.5914, 0.2772], ["O", 0.2617, 0.0417, 0.5576], ["Mg", 0.6641, 0.8192, 0.6688], ["Mg", 0.882, 0.6391, 0.5336], ["O", 0.4027, 0.7001, 0.7849], ["Mg", 0.6176, 0.4029, 0.3787], ["O", 0.6812, 0.2134, 0.7244], ["Mg", 0.7853, 0.6055, 0.8429], ["O", 0.0889, 0.7346, 0.5435], ["Mg", 0.1653, 0.8876, 0.3703], ["O", 0.5392, 0.4755, 0.5606], ["Ga", 0.0411, 0.389, 0.5471], ["O", 0.4985, 0.5718, 0.2938], ["O", 0.9371, 0.4233, 0.3899], ["Mg", 0.3836, 0.9106, 0.4462], ["O", 0.8738, 0.2035, 0.5633], ["O", 0.1523, 0.7203, 0.2258], ["O", 0.038, 0.4383, 0.6173], ["O", 0.0142, 0.1038, 0.2409], ["Mg", 0.0449, 0.0383, 0.716], ["Mg", 0.1386, 0.3318, 0.6582], ["O", 0.3783, 0.8352, 0.5158], ["H", 0.4656, 0.0798, 0.2175], ["H", 0.0147, 0.0988, 0.2037], ["H", 0.1945, 0.701, 0.1973], ["H", 0.3666, 0.5598, 0.1965], ["H", 0.7122, 0.7956, 0.8607], ["H", 0.036, 0.9457, 0.9001], ["H", 0.8597, 0.1977, 0.9086], ["H", 0.0197, 0.6732, 0.8901]]}, "structure_after_r2scan": {"lattice_angstrom": [[11.424, 0.0, 0.0], [-5.712, 9.894, 0.0], [0.0, 0.0, 25.86]], "sites_fractional": [["W", 0.2058, 0.7381, 0.0543], ["Se", 0.8726, 0.4032, 0.9896], ["Se", 0.873, 0.4047, 0.1189], ["W", 0.3731, 0.0706, 0.0548], ["Se", 0.0402, 0.7382, 0.9896], ["Se", 0.0381, 0.7379, 0.1185], ["W", 0.2078, 0.2379, 0.0545], ["Se", 0.8722, 0.9047, 0.9895], ["Se", 0.8722, 0.9029, 0.1186], ["W", 0.3729, 0.5701, 0.0535], ["Se", 0.0409, 0.2375, 0.9904], ["Se", 0.0404, 0.238, 0.1187], ["W", 0.5387, 0.9034, 0.0549], ["Se", 0.2054, 0.5708, 0.9894], ["Se", 0.2066, 0.5714, 0.118], ["W", 0.5401, 0.404, 0.0537], ["Se", 0.2077, 0.0716, 0.9898], ["Se", 0.2058, 0.0702, 0.1192], ["W", 0.7061, 0.7365, 0.0539], ["Se", 0.373, 0.4034, 0.9889], ["Se", 0.3751, 0.4051, 0.1181], ["W", 0.8723, 0.0705, 0.0545], ["Se", 0.5395, 0.7377, 0.9895], ["Se", 0.5393, 0.7358, 0.1188], ["W", 0.7059, 0.2368, 0.0546], ["Se", 0.3731, 0.9044, 0.9899], ["Se", 0.3722, 0.9035, 0.1195], ["W", 0.873, 0.5709, 0.0539], ["Se", 0.5394, 0.2362, 0.9896], ["Se", 0.5401, 0.238, 0.1191], ["W", 0.0396, 0.9046, 0.0539], ["Se", 0.7068, 0.5707, 0.989], ["Se", 0.7063, 0.5702, 0.1186], ["W", 0.0395, 0.4043, 0.0543], ["Se", 0.7043, 0.0692, 0.9904], ["Se", 0.7058, 0.0703, 0.1195], ["O", 0.9159, 0.6226, 0.456], ["Mg", 0.7777, 0.844, 0.7666], ["O", 0.4275, 0.0931, 0.4393], ["O", 0.4107, 0.2142, 0.3303], ["Ga", 0.4249, 0.1125, 0.5907], ["Ga", 0.6608, 0.8727, 0.4355], ["Mg", 0.51, 0.9249, 0.6701], ["Ga", 0.992, 0.014, 0.4033], ["O", 0.1761, 0.2313, 0.7186], ["Mg", 0.3244, 0.3786, 0.5725], ["O", 0.8473, 0.7305, 0.7866], ["O", 0.1574, 0.2214, 0.5982], ["O", 0.4143, 0.0268, 0.2535], ["O", 0.1073, 0.9455, 0.6569], ["O", 0.1708, 0.2681, 0.8235], ["O", 0.4512, 0.2448, 0.7691], ["Mg", 0.6589, 0.6973, 0.3258], ["O", 0.4794, 0.6993, 0.5621], ["O", 0.7505, 0.4558, 0.7896], ["O", 0.1845, 0.0934, 0.4006], ["Mg", 0.4941, 0.6099, 0.8197], ["Mg", 0.9006, 0.8087, 0.6366], ["Ga", 0.0286, 0.5967, 0.6097], ["Ga", 0.1115, 0.3205, 0.7674], ["O", 0.7679, 0.7056, 0.5089], ["O", 0.9359, 0.2778, 0.7714], ["Ga", 0.3217, 0.5747, 0.2925], ["O", 0.3494, 0.6223, 0.3652], ["O", 0.2244, 0.4949, 0.5505], ["O", 0.4509, 0.7223, 0.6737], ["O", 0.921, 0.1811, 0.6696], ["Ga", 0.5991, 0.2776, 0.68], ["O", 0.0238, 0.3082, 0.4831], ["Ga", 0.8084, 0.6889, 0.4256], ["Mg", 0.517, 0.1155, 0.7721], ["O", 0.4268, 0.2045, 0.6492], ["Mg", 0.4691, 0.099, 0.363], ["O", 0.7187, 0.3361, 0.6251], ["O", 0.5185, 0.8843, 0.4117], ["O", 0.3655, 0.7497, 0.2812], ["Mg", 0.2615, 0.1874, 0.7847], ["O", 0.199, 0.3538, 0.4054], ["O", 0.8085, 0.0382, 0.4054], ["O", 0.7085, 0.9315, 0.5031], ["O", 0.6342, 0.8627, 0.3192], ["Mg", 0.8501, 0.1305, 0.4903], ["Ga", 0.3758, 0.3919, 0.2564], ["Ga", 0.1482, 0.2586, 0.47], ["O", 0.1236, 0.4681, 0.3055], ["O", 0.6717, 0.9524, 0.6202], ["O", 0.6744, 0.7332, 0.4069], ["Ga", 0.4907, 0.8707, 0.7725], ["O", 0.8768, 0.5045, 0.2785], ["Mg", 0.1161, 0.4777, 0.3931], ["O", 0.6509, 0.7994, 0.8365], ["Mg", 0.5505, 0.8982, 0.5573], ["O", 0.1985, 0.6981, 0.6384], ["O", 0.1554, 0.9996, 0.7671], ["Mg", 0.0112, 0.1028, 0.8478], ["O", 0.2334, 0.2959, 0.3038], ["Mg", 0.7447, 0.2749, 0.5588], ["Mg", 0.4904, 0.4183, 0.4818], ["O", 0.4439, 0.489, 0.7534], ["O", 0.8659, 0.1004, 0.8905], ["Mg", 0.8179, 0.346, 0.3203], ["Ga", 0.3345, 0.1316, 0.2675], ["O", 0.9692, 0.0476, 0.3329], ["Mg", 0.7898, 0.2048, 0.3954], ["O", 0.7454, 0.5766, 0.361], ["O", 0.8492, 0.8831, 0.6944], ["O", 0.5725, 0.0151, 0.8179], ["O", 0.188, 0.8732, 0.4497], ["O", 0.4064, 0.9457, 0.7296], ["Ga", 0.3322, 0.6386, 0.5052], ["O", 0.3846, 0.2642, 0.2201], ["Ga", 0.7894, 0.0175, 0.3305], ["Ga", 0.1014, 0.7007, 0.4738], ["O", 0.8956, 0.4439, 0.5297], ["O", 0.8827, 0.0266, 0.79], ["Ga", 0.2895, 0.2561, 0.3658], ["Mg", 0.3279, 0.6125, 0.6172], ["Ga", 0.3817, 0.5161, 0.4073], ["O", 0.6069, 0.4398, 0.6967], ["O", 0.5538, 0.1908, 0.5409], ["O", 0.0738, 0.7162, 0.3278], ["O", 0.851, 0.1935, 0.3133], ["Mg", 0.889, 0.6169, 0.7432], ["O", 0.9661, 0.6782, 0.8658], ["Mg", 0.3896, 0.3482, 0.6913], ["O", 0.9359, 0.9655, 0.5862], ["Ga", 0.1316, 0.0536, 0.6004], ["O", 0.0011, 0.0622, 0.4737], ["Ga", 0.8896, 0.6541, 0.3153], ["Ga", 0.6096, 0.6503, 0.5567], ["Mg", 0.0436, 0.2455, 0.2933], ["Mg", 0.2134, 0.9088, 0.7171], ["O", 0.7409, 0.2123, 0.4674], ["O", 0.643, 0.913, 0.7308], ["O", 0.5849, 0.5157, 0.8407], ["Ga", 0.5802, 0.2124, 0.4712], ["O", 0.6543, 0.2432, 0.3616], ["O", 0.2979, 0.2659, 0.4978], ["Mg", 0.2627, 0.8498, 0.2797], ["O", 0.2836, 0.4783, 0.2249], ["Mg", 0.815, 0.1002, 0.7352], ["Mg", 0.8694, 0.3288, 0.6622], ["O", 0.0539, 0.9643, 0.8681], ["O", 0.3424, 0.9069, 0.3544], ["O", 0.4385, 0.9622, 0.6068], ["O", 0.3327, 0.4524, 0.6458], ["Mg", 0.2558, 0.0681, 0.4757], ["Mg", 0.8457, 0.4246, 0.4538], ["Mg", 0.6849, 0.509, 0.6264], ["Mg", 0.1197, 0.6077, 0.7134], ["Mg", 0.0436, 0.835, 0.811], ["O", 0.886, 0.6298, 0.6123], ["Ga", 0.0, 0.953, 0.2791], ["O", 0.4331, 0.5706, 0.4726], ["Mg", 0.2594, 0.8395, 0.5752], ["Mg", 0.8648, 0.903, 0.518], ["Ga", 0.3732, 0.5855, 0.7221], ["O", 0.6963, 0.6914, 0.6197], ["Mg", 0.7285, 0.0027, 0.8395], ["O", 0.1701, 0.9753, 0.2859], ["O", 0.6437, 0.3926, 0.4546], ["Ga", 0.4521, 0.8186, 0.3451], ["O", 0.9239, 0.4861, 0.706], ["Ga", 0.5745, 0.4298, 0.777], ["O", 0.1894, 0.611, 0.4527], ["O", 0.184, 0.4787, 0.725], ["Ga", 0.8545, 0.0688, 0.6128], ["Mg", 0.8304, 0.3591, 0.7637], ["O", 0.4469, 0.4003, 0.3988], ["O", 0.088, 0.7365, 0.7493], ["O", 0.9557, 0.8401, 0.3955], ["O", 0.8541, 0.7804, 0.2852], ["Ga", 0.0621, 0.5786, 0.2818], ["O", 0.2514, 0.0244, 0.5573], ["Mg", 0.6579, 0.8057, 0.6663], ["Mg", 0.8758, 0.6156, 0.5334], ["O", 0.3981, 0.6902, 0.7844], ["Mg", 0.6034, 0.3852, 0.3766], ["O", 0.6788, 0.2055, 0.7219], ["Mg", 0.7808, 0.5929, 0.8418], ["O", 0.0823, 0.7084, 0.545], ["Mg", 0.1511, 0.8852, 0.3752], ["O", 0.5321, 0.4638, 0.5575], ["Ga", 0.0268, 0.3861, 0.5465], ["O", 0.4815, 0.5505, 0.2927], ["O", 0.9217, 0.3997, 0.3887], ["Mg", 0.3705, 0.8945, 0.4445], ["O", 0.8624, 0.1917, 0.5632], ["O", 0.142, 0.6989, 0.2278], ["O", 0.0264, 0.4308, 0.6166], ["O", 0.9974, 0.0876, 0.2385], ["Mg", 0.0379, 0.0227, 0.7174], ["Mg", 0.1313, 0.3189, 0.6581], ["O", 0.3707, 0.82, 0.5144], ["H", 0.4704, 0.0499, 0.2233], ["H", 0.0095, 0.0906, 0.2016], ["H", 0.1945, 0.6758, 0.2051], ["H", 0.3385, 0.5421, 0.1986], ["H", 0.7056, 0.7827, 0.8605], ["H", 0.0254, 0.9137, 0.8998], ["H", 0.8744, 0.1773, 0.9084], ["H", 0.0153, 0.6432, 0.8838]]}, "definitions": "The barrier for holes is the channel's valence edge less the insulator's, and that for electrons is the insulator's conduction edge less the channel's. By our own rule, the glass's valence edge passes over one filled level for every 20 anions, which in oxides usually puts it 0.2 to 0.7 eV under the highest, and with nitrogen can put it further. Its conduction edge passes over up to as many empty levels that are spread over fewer than ten atoms.", "run_times": ["r²SCAN and HSE06 on the channel in our DFT code, 2 runs (3 to 12 atoms): 24 to 45 s each on 16 vCPUs (AMD EPYC, Intel Xeon).", "melt, quench and vibrations of the glass with PET-MAD, 6 runs (132 atoms): 2,598 to 3,046 s each on 4 vCPUs (AMD EPYC).", "r²SCAN relaxation of the glass in our DFT code, 6 runs (132 atoms): 172 to 951 s each on 16 vCPUs (AMD EPYC, Intel Xeon).", "levels of the glass in our DFT code, once with HSE06 and twice with dielectric-dependent PBE0, 6 runs (132 atoms): 370 to 1,791 s each on 16 vCPUs (AMD EPYC, Intel Xeon).", "melt and quench of the film with PET-MAD, 16 runs (166 atoms): 1,949 to 3,165 s each on 4 vCPUs (AMD EPYC).", "relaxation of the sheet on the film with PET-MAD and D3, 16 runs (202 atoms): 520 to 749 s each on 4 vCPUs (AMD EPYC).", "r²SCAN+rVV10 relaxation of the stack in our DFT code, 16 runs (202 atoms): 81 to 193 s each on 16 vCPUs (AMD EPYC, Intel Xeon)."]}